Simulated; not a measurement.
{"formula": "MoSeS", "space_group": "P-6m2", "property": "electric field gradients and quadrupole couplings", "method": {"name": "r²SCAN+rVV10", "program": "dft", "known_error": "In our tests on 74 crystals, 83 quadrupole couplings of various elements lay typically 10% from the measured ones, and within 25% four times in five, though small ones can be far off."}, "notes": ["The gradients are for atoms at rest. Vzz is the tensor's principal value of largest size. A coupling is the size of eQVzz/h, for the isotope's tabulated quadrupole moment Q (Stone, IAEA, INDC(NDS)-0833, 2021). A site's number counts its element's sites in the structure's order."], "caution": "The crystal's structure or ground state is in some doubt; see the notes after the results.", "values": {"sites": {"Mo1": {"Vzz_1e21_V_per_m2": -8.47, "asymmetry": 0.0, "isotope": "95Mo", "quadrupole_coupling_size_MHz": 4.5, "highest_NQR_line_MHz": 1.35}, "Mo2": {"Vzz_1e21_V_per_m2": -6.0, "asymmetry": 0.0, "isotope": "95Mo", "quadrupole_coupling_size_MHz": 3.19, "highest_NQR_line_MHz": 0.957}, "Se": {"Vzz_1e21_V_per_m2": -9.95, "asymmetry": 0.0}, "S": {"Vzz_1e21_V_per_m2": -5.78, "asymmetry": 0.0, "Vzz_axis": "along c", "isotope": "33S", "quadrupole_coupling_size_MHz": 9.7, "highest_NQR_line_MHz": 4.85}}}, "structure": {"cell": {"a": 3.237, "c": 12.767}, "sites": [["Mo", "1a", 0, 0, 0], ["Mo", "1d", "1/3", "2/3", 0.5], ["Se", "2g", 0, 0, 0.3683], ["S", "2h", "1/3", "2/3", 0.1203]], "relaxed_in": "r²SCAN+rVV10", "starting_structure": "a calculated one from the Materials Project"}, "ground_state": {"method": "r²SCAN+rVV10", "program": "dft", "energy_above_hull_meV_per_atom": 13, "magnetic_order": "none"}, "notes_on_the_results": {"notes": ["By Löwdin's projections, S's p orbital along the axis of Vzz holds 1.55 electrons, and the two across it 1.39 each on average. These counts move charge from anions to cations, so they compare only between sites with like neighbours, and to about 0.03 electron. In our tests an imbalance of under 0.2 electron followed the gradient poorly.", "The remaining notes are on the crystal's structure and ground state.", "The crystal's relaxation moved far from the starting structure.", "The crystal's relaxation began in space group Amm2 with 6 atoms in the primitive cell, and ended within 0.03 Å of the higher symmetry of space group P-6m2.", "At its size, the gap in r²SCAN+rVV10 is typically 20 to 40% too narrow, by our tests, and can be under half the real one."]}, "run_times": {"this_property": ["r²SCAN+rVV10 single point with electric field gradients (6 atoms, 432 k-points): 25 s on 4 vCPUs (Intel Xeon).", "r²SCAN+rVV10 single point (6 atoms, 432 k-points): 13 s on 4 vCPUs (AMD EPYC).", "Together these used 2.5 vCPU-minutes."]}}